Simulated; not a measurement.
{"formula": "LaPdGa6", "space_group": "P4/mmm", "property": "core-level binding energy in X-ray photoemission", "of": {"line": "Pd 3d5/2"}, "method": {"name": "HSE06 without the valence electrons' spin–orbit coupling, with a core electron lifted to the Fermi level on one atom in a supercell of 32 atoms, and the valence electrons relaxed (ΔSCF)", "program": "dft", "known_error": "In our tests without moments, this calculation in HSE06 put 15 measured lines of elements past Ti too low by 0.4 to 2.8 eV, so only differences between one element's crystals should be set against measurements."}, "notes": ["The energies are the calculation's own, with no measured line to set their scale. In the supercell, the DFT code's search for a lower state of the electrons was off. Satellites, vibrations and surfaces are left out."], "structure": {"cell": {"a": 4.386, "c": 7.888}, "sites": [["La", "1a", 0, 0, 0], ["Pd", "1b", 0, 0, 0.5], ["Ga", "2h", 0.5, 0.5, 0.1536], ["Ga", "4i", 0, 0.5, 0.3298]], "relaxed_in": "r²SCAN", "starting_structure": "a calculated one from the Materials Project"}, "values": {"binding_energy_from_the_fermi_level_eV": 335.04, "counted_from": "the Fermi level"}, "ground_state": {"method": "r²SCAN", "program": "dft", "energy_above_hull_meV_per_atom": 0, "magnetic_order": "none"}, "notes_on_the_results": {"notes": ["The same calculation in plain r²SCAN gives 337.29 eV. Part of that difference is the core's own, and alike in all of the element's crystals."]}, "run_times": {"this_property": ["HSE06 single point (8 atoms, 144 k-points): 19 s on 16 vCPUs (AMD EPYC).", "HSE06 ΔSCF core-level binding energy from a ground state and a spin-polarised core-hole run (32 atoms, 36 k-points): 17 min on 32 vCPUs (AMD EPYC).", "r²SCAN single point (8 atoms, 144 k-points): 8 s on 4 vCPUs (AMD EPYC).", "r²SCAN ΔSCF core-level binding energy from a ground state and a spin-polarised core-hole run (32 atoms, 36 k-points): 64 s on 16 vCPUs (Intel Xeon).", "Together these used 9.5 vCPU-hours."]}}